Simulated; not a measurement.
{"formula": "Ba7CuFe6F34", "space_group": "C2/m", "property": "relaxed structure and formation energy", "method": {"name": "r²SCAN+U (U = 2.5 eV on Fe)", "program": "dft", "known_error": "On oxides and halides with a U in our tests, it missed measured formation enthalpies by 0.03 eV per atom and volumes by 1% on average. Its competing phases and elements may have used any of our builds. Put on one zero, their energies agreed within 0.13 meV per atom in nine of ten, but about one magnetic run in fifty ended in another state."}, "notes": ["A learned potential took the relaxation's first steps, and DFT finished it. No distortion of lower symmetry was looked for, except any that an order of spins or orbitals brings, so the crystal may be unstable against one.", "The hull is built from a list of measured and predicted phases of these elements, in the same method. Most of those were relaxed by a learned potential and then loosely by DFT, which in a few left the potential's cell as it was.", "The energies of the metals with a U, and of O₂, F₂ and Cl₂, each have a shift that is fitted to measured formation enthalpies.", "In our tests on fluorides of Cr and Co, the method favoured the metal's higher valence by about 0.2 eV per metal atom, which bears on the energy above the hull.", "A label such as Ba1 counts that element's sites, in the structure's order.", "The formation energy is relative to bcc Ba, fcc Cu, Fe's fitted energy and F₂'s fitted energy.", "Our list of phases has no other structure of this formula, so none was compared.", "r²SCAN+U can choose the wrong magnetic order, or give one to a crystal that really has none."], "caution": "Some of these results are doubtful; see the notes after them.", "values": {"formation_energy_eV_per_atom": -3.32, "energy_above_hull_meV_per_atom": 0, "band_gap_eV": 1.64, "gap_is_direct": true, "least_direct_gap_eV": 1.64, "density_g_per_cm3": 4.58, "volume_Å3_per_atom": 15.17, "magnetic_order": "ferrimagnetic", "kind_of_order_is_decided_in_this_method": false, "net_moment_μB_per_formula_unit": 9.0, "dimensions_of_bonding": 3, "is_polar": false, "nearest_neighbours_Å": {"Cu–F": 1.85, "Fe–F": 1.91, "Ba–F": 2.59}, "neighbours": {"Ba1": "10 F (2 at 2.71, 4 at 2.73 and 4 at 2.80 Å)", "Ba2": "12 F at 2.69 to 3.30 Å [BaF₁₂ anticuboctahedron; 2 more F at 3.85 Å]", "Ba3": "10 F at 2.59 to 3.24 Å [1 more F at 3.44 Å]", "Cu": "6 F (2 at 1.85 and 4 at 2.18 Å, the nearest two 180° apart) [CuF₆ octahedron, uneven bonds, angles 83 to 97°]", "Fe1 and Fe2": "6 F at 1.91 to 1.99 Å [FeF₆ octahedron, angles 85 to 97°]", "F1": "1 Fe at 1.92 Å and 2 Ba at 2.71 and 3.12 Å", "F2, F8 and F10": "1 Fe at 1.94 to 1.96 Å and 3 Ba at 2.66 to 3.01 Å", "F3": "1 Cu at 1.85 Å and 2 Ba at 2.70 Å", "F4, F7 and F9": "1 Fe at 1.91 Å and 2 Ba at 2.59 to 2.80 Å", "F5": "1 Fe at 1.96 Å, 1 Cu at 2.18 Å (Fe–F–Cu 145°) and 2 Ba at 2.85 and 3.30 Å", "F6": "2 Fe at 1.94 and 1.99 Å (141° apart) and 1 Ba at 3.24 Å"}, "shortest_distances_of_other_pairs_Å": {"Ba–Fe": 3.59, "Fe–Fe": 3.71, "Ba–Cu": 3.84, "Cu–Fe": 3.95}, "lowest_mixture_of_other_formulas": [{"formula": "BaFeF5", "space_group": "P2_1/c", "share_of_atoms": 0.875, "formation_energy_eV_per_atom": -3.359, "structure_is_from": "the Materials Project"}, {"formula": "Ba6Cu11F34", "space_group": "P-1", "share_of_atoms": 0.066, "formation_energy_eV_per_atom": -2.703, "structure_is_from": "the Materials Project"}, {"formula": "Ba2CuF6", "space_group": "Cmce", "share_of_atoms": 0.059, "formation_energy_eV_per_atom": -3.448, "structure_is_from": "the Materials Project"}], "energy_above_that_mixture_meV_per_atom": 0}, "measured": ["Measured at an unlisted temperature: a = 16.892 Å, b = 11.331 Å, c = 7.646 Å and β = 101.75° (Comptes Rendus Hebdomadaires des Seances de l'Academie des Sciences, Serie C, Sciences Chimiques 308, 1217, 1989; COD 1000278). The relaxed volume is 1.6% larger. In the measured cell, the relaxed fractional coordinates put every atom within 0.07 Å of its measured place.", "Measured: volume 15.11 Å³/atom (diffraction).", "Measured: volume 14.93 Å³/atom (diffraction)."], "structure": {"cell": {"a": 17.004, "b": 11.378, "c": 7.681, "beta": 101.55}, "sites": [["Ba", "2a", 0, 0, 0], ["Ba", "4i", 0.2642, 0, 0.1308], ["Ba", "8j", 0.1405, 0.299, 0.3004], ["Cu", "2d", 0, 0.5, 0.5], ["Fe", "4i", 0.1743, 0, 0.5417], ["Fe", "8j", 0.1097, 0.2438, 0.8007], ["F", "4i", 0.1131, 0, 0.3033], ["F", "4i", 0.2541, 0, 0.7612], ["F", "4i", 0.441, 0, 0.6781], ["F", "8j", -0.0002, 0.2051, 0.2012], ["F", "8j", 0.0848, 0.3631, 0.6136], ["F", "8j", 0.1086, 0.1237, 0.612], ["F", "8j", 0.1196, 0.3688, 0.9706], ["F", "8j", 0.134, 0.1305, 0.9962], ["F", "8j", 0.222, 0.2603, 0.8045], ["F", "8j", 0.2392, 0.1182, 0.4547]], "relaxed_in": "r²SCAN+U (U = 2.5 eV on Fe)", "before_relaxation": {"source": "a measured one from the Crystallography Open Database", "space_group": "C2/m", "cell": {"a": 16.892, "b": 11.331, "c": 7.646, "beta": 101.75}, "sites": [["Ba", "2a", 0, 0, 0], ["Ba", "4i", 0.2625, 0, 0.128], ["Ba", "8j", 0.1421, 0.3015, 0.3], ["Cu", "2d", 0, 0.5, 0.5], ["Fe", "4i", 0.1738, 0, 0.5427], ["Fe", "8j", 0.1098, 0.2411, 0.8009], ["F", "4i", 0.113, 0, 0.303], ["F", "4i", 0.2531, 0, 0.76], ["F", "4i", 0.4394, 0, 0.681], ["F", "8j", 0.0011, 0.2079, 0.197], ["F", "8j", 0.0825, 0.3597, 0.611], ["F", "8j", 0.1083, 0.1255, 0.617], ["F", "8j", 0.1188, 0.3658, 0.969], ["F", "8j", 0.1344, 0.1303, 0.995], ["F", "8j", 0.223, 0.2551, 0.803], ["F", "8j", 0.2376, 0.1171, 0.456]]}}, "notes_on_the_results": {"notes": ["Through its 10 F, Ba1 shares faces with 2 Ba, edges with 4 Ba and 4 Fe, and corners with 2 Fe. Through its 12 F, Ba2 shares faces with 3 Ba and 3 Fe, edges with 4 Ba and 1 Cu, and corners with 3 Fe. Through its 10 F, Ba3 shares a face with 1 Ba, edges with 5 Ba, 1 Cu and 4 Fe, and corners with 2 Fe. Through its 6 F, Cu shares edges with 6 Ba, and corners with 4 Fe. Through its 6 F, Fe1 shares a face with 1 Ba, edges with 4 Ba, and corners with 2 Ba and 2 Fe (Fe–F–Fe 141°). Through its 6 F, Fe2 shares a face with 1 Ba, edges with 3 Ba, and corners with 3 Ba, 1 Cu and 1 Fe (Fe–F–Fe 141°).", "The relaxed crystal is itself among the listed phases, one from the Materials Project, and the Materials Project or the COD lists a sample in its space group.", "The magnetic order is undecided, since the lowest states are too close to rank with confidence.", "Occupations of the d shells' natural orbitals, out of 1 for each spin, with U = 2.5 eV on Fe: Fe1, majority 0.99 × 5 and minority 0.21, 0.20, 0.08 × 2, 0.07; Fe2, majority 0.99 × 5 and minority 0.21, 0.20, 0.09, 0.08, 0.07.", "The band gap is direct, at the zone-boundary point k = (0, 0, 0.5). Both edges of the gap belong to the majority spin. Here k is in the reciprocal axes of the conventional cell.", "The crystal has moments on Cu, which has no U, and in our tests on such compounds the gap in r²SCAN+U was typically a third of HSE06's."]}, "run_times": {"relaxation_and_ground_state": ["The learned potential PET-OMat, first guess at the structure, which DFT may not use (48 atoms): 9 s on 4 vCPUs (Intel Xeon).", "r²SCAN+U single point, 49 runs (spin-polarised): from 16 s (48 atoms, 12 k-points, light settings) to 3.9 min (96 atoms, 32 k-points) on 16 vCPUs (AMD EPYC), summing to 35 min.", "r²SCAN+U single point (48 atoms, 12 k-points, light settings): 29 s on 4 vCPUs (AMD EPYC).", "r²SCAN+U relaxation, 4 runs (spin-polarised, 6 steps): from 36 s (48 atoms, 12 k-points) to 88 s (96 atoms, 9 k-points) on 16 vCPUs (AMD EPYC), summing to 4.1 min.", "r²SCAN+U single point (48 atoms, 12 k-points, spin-polarised): 6.0 min on 16 vCPUs (AMD EPYC).", "r²SCAN+U single point with band energies, 2 runs (48 atoms, 64 k-points, spin-polarised): 1.7 min (bands at 26 k-points) and 2.0 min (bands at 44 k-points) on 16 vCPUs (AMD EPYC).", "Together these used 13 vCPU-hours."]}}